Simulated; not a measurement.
{"formula": "Ba2CdSe3", "space_group": "Pnma", "property": "relaxed structure and formation energy", "method": {"name": "r²SCAN+rVV10", "program": "dft"}, "notes": ["A learned potential took the relaxation's first steps, and DFT finished it. No distortion of lower symmetry was looked for, except any that an order of spins or orbitals brings, so the crystal may be unstable against one.", "The hull is built from a list of measured and predicted phases of these elements, in the same method. Most of those were relaxed by a learned potential and then loosely by DFT, which in a few left the potential's cell as it was.", "A label such as Ba1 counts that element's sites, in the structure's order.", "The formation energy is relative to bcc Ba, hcp Cd and trigonal Se.", "Our list of phases has no other structure of this formula, so none was compared.", "The gap in r²SCAN+rVV10 is typically 20 to 30% too narrow, by our tests."], "structure": {"cell": {"a": 9.241, "b": 4.5, "c": 17.914}, "sites": [["Ba", "4c", 0.0763, 0.25, 0.2143], ["Ba", "4c", 0.2405, 0.25, 0.9595], ["Cd", "4c", 0.1251, 0.25, 0.6332], ["Se", "4c", 0.0137, 0.25, 0.4039], ["Se", "4c", 0.1889, 0.25, 0.7772], ["Se", "4c", 0.3835, 0.25, 0.5718]], "relaxed_in": "r²SCAN+rVV10", "before_relaxation": {"source": "a measured one from the Crystallography Open Database", "space_group": "Pnma", "cell": {"a": 9.225, "b": 4.482, "c": 17.871}, "sites": [["Ba", "4c", 0.0775, 0.25, 0.2146], ["Ba", "4c", 0.2395, 0.25, 0.9593], ["Cd", "4c", 0.1244, 0.25, 0.6328], ["Se", "4c", 0.0143, 0.25, 0.4039], ["Se", "4c", 0.1871, 0.25, 0.7766], ["Se", "4c", 0.3821, 0.25, 0.5721]]}}, "values": {"formation_energy_eV_per_atom": -1.869, "energy_above_hull_meV_per_atom": 0, "cohesive_energy_eV_per_atom": 4.18, "band_gap_eV": 2.16, "gap_is_direct": true, "least_direct_gap_eV": 2.16, "density_g_per_cm3": 5.56, "volume_Å3_per_atom": 31.04, "magnetic_order": "none", "dimensions_of_bonding": 3, "is_polar": false, "nearest_neighbours_Å": {"Cd–Se": 2.63, "Ba–Se": 3.23}, "neighbours": {"Ba1": "7 Se at 3.32 to 3.44 Å", "Ba2": "7 Se at 3.23 to 3.52 Å", "Cd": "4 Se (1 at 2.63, 1 at 2.65 and 2 at 2.67 Å) [CdSe₄ tetrahedron, angles 102 to 115°]", "Se1": "2 Cd at 2.67 Å (115° apart) and 4 Ba (2 at 3.35, 1 at 3.44 and 1 at 3.52 Å)", "Se2": "1 Cd at 2.65 Å and 5 Ba (1 at 3.30, 2 at 3.32 and 2 at 3.33 Å)", "Se3": "1 Cd at 2.63 Å and 5 Ba (2 at 3.23, 1 at 3.35 and 2 at 3.42 Å)"}, "shortest_distances_of_other_pairs_Å": {"Ba–Cd": 3.84}, "lowest_mixture_of_other_formulas": [{"formula": "BaCdSe2", "space_group": "Pnma", "share_of_atoms": 0.667, "formation_energy_eV_per_atom": -1.561, "structure_is_from": "Alexandria"}, {"formula": "BaSe", "space_group": "Fm-3m", "share_of_atoms": 0.333, "formation_energy_eV_per_atom": -2.395, "structure_is_from": "the Materials Project"}], "energy_above_that_mixture_meV_per_atom": -30}, "measured": ["Measured at an unlisted temperature: a = 9.225 Å, b = 4.482 Å and c = 17.871 Å (Iglesias et al., Journal of Solid State Chemistry 9, 6, 1974; COD 1540137). The relaxed volume is 0.8% larger. In the measured cell, the relaxed fractional coordinates put every atom within 0.02 Å of its measured place.", "Measured: volume 30.79 Å³/atom (diffraction)."], "notes_on_the_results": {"notes": ["Through its 7 Se, Ba1 shares faces with 2 Ba, edges with 7 Ba and 4 Cd, and corners with 7 Ba. Through its 7 Se, Ba2 shares edges with 11 Ba and 3 Cd, and corners with 3 Ba and 4 Cd. Through its 4 Se, Cd shares edges with 7 Ba, and corners with 4 Ba and 2 Cd (Cd–Se–Cd 115°).", "The relaxed crystal is itself among the listed phases, one from the Materials Project, and the Materials Project or the COD lists a sample in its space group.", "No moments survive from a start with parallel spins.", "The band gap is direct, at Γ."], "on_the_method": {"known_error": "On compounds with a large volume per atom in our tests, it missed measured formation enthalpies by 0.06 eV per atom and volumes by 1.7% on average. Its competing phases and elements may have used any of our builds. Put on one zero, their energies agreed within 0.13 meV per atom in nine of ten, but about one magnetic run in fifty ended in another state."}}, "run_times": {"relaxation_and_ground_state": ["r²SCAN+rVV10 single point, 2 runs (24 atoms): 37 s (12 k-points, spin-polarised) and 40 s (56 k-points) on 4 vCPUs (Intel Xeon 6975P-C).", "r²SCAN+rVV10 relaxation (24 atoms, 12 k-points, 4 steps): 21 s on 16 vCPUs (Intel Xeon).", "r²SCAN+rVV10 single point with band energies, 2 runs (24 atoms, 12 k-points): 22 s (bands at 4 k-points) and 66 s (bands at 32 k-points) on 4 vCPUs (Intel Xeon 6975P-C).", "Together these used 17 vCPU-minutes."]}}